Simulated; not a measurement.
{"formula": "KNiScF6", "space_group": "Imma", "property": "band gap", "method": {"name": "HSE06, without phonons or spin–orbit coupling", "program": "dft", "known_error": "In our tests on 44 magnetic insulators of 3d metals, HSE06 missed the measured gap, mostly an edge of absorption, by 0.7 eV on average, and was usually too wide."}, "notes": ["Excitations within a partly filled d shell can absorb light far below this gap.", "The remaining notes are on the crystal's structure and ground state.", "r²SCAN+U can choose the wrong magnetic order, or give one to a crystal that really has none."], "values": {"band_gap_eV": 6.04, "gap_type": "direct", "valence_top_at": "Γ", "conduction_bottom_at": "Γ", "least_direct_gap_eV": 6.04, "sizes_of_the_largest_moments_within_atomic_spheres_μB": {"Ni": 1.75}}, "structure": {"cell": {"a": 7.273, "b": 7.599, "c": 10.586}, "sites": [["K", "4e", 0, 0.25, 0.5605], ["Ni", "4c", 0.25, 0.25, 0.25], ["Sc", "4a", 0, 0, 0], ["F", "4e", 0, 0.25, 0.3162], ["F", "4e", 0, 0.25, 0.9307], ["F", "16j", 0.203, 0.0611, 0.1195]], "relaxed_in": "r²SCAN+U (U = 2.4 eV on Ni)", "starting_structure": "a calculated one from the Alexandria database"}, "ground_state": {"method": "r²SCAN+U", "program": "dft", "energy_above_hull_meV_per_atom": 61, "band_gap_eV": 4.93, "magnetic_order": "antiferromagnetic"}, "run_times": {"this_property": ["HSE06 single point with band energies (18 atoms, 3×3×3 k-mesh, bands at 4 k-points, spin-polarised): 59 s on 16 vCPUs (Intel Xeon)."]}}